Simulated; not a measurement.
{"formula": "TiBe3", "space_group": "R-3m", "property": "electric field gradients and quadrupole couplings", "method": {"name": "r²SCAN", "program": "dft", "known_error": "In our tests on 74 crystals, none a known magnet or with a U, 83 quadrupole couplings lay typically 10% from the measured ones, but small ones can be far off, and in four salts with nearly degenerate d orbitals Fe's Mössbauer splittings were mostly 1.6 to 3 times too large."}, "notes": ["The gradients are for atoms at rest. Vzz is the tensor's principal value of largest size. A coupling is the size of eQVzz/h, for the isotope's tabulated quadrupole moment Q (Stone, IAEA, INDC(NDS)-0833, 2021). A site's number counts its element's sites in the structure's order.", "The gradients are those of the magnetic state, whose order, uneven filling of the orbitals or slight distortion can give a site a gradient or an asymmetry that the structure's symmetry forbids. Where it makes a site's atoms differ, the largest is given. An NQR line leaves out the hyperfine field of that order, which would split it.", "The remaining notes are on the crystal's structure and ground state.", "r²SCAN can give a metal moments that are too large, or that the real one lacks, and can choose the wrong order."], "structure": {"cell": {"a": 4.481, "c": 21.153}, "sites": [["Ti", "3a", 0, 0, 0], ["Ti", "6c", 0, 0, 0.1422], ["Be", "3b", 0, 0, 0.5], ["Be", "6c", 0, 0, 0.3339], ["Be", "18h", 0.1656, 0.8344, 0.2521]], "relaxed_in": "r²SCAN", "starting_structure": "a calculated one from the Materials Project"}, "values": {"sites": {"Ti1": {"Vzz_1e21_V_per_m2": -0.66, "asymmetry": 0.0, "Vzz_axis": "along c", "isotope": "49Ti", "quadrupole_coupling_size_MHz": 3.93, "highest_NQR_line_MHz": 0.842}, "Ti2": {"Vzz_1e21_V_per_m2": 0.94, "asymmetry": 0.0, "Vzz_axis": "along c", "isotope": "49Ti", "quadrupole_coupling_size_MHz": 5.63, "highest_NQR_line_MHz": 1.21}, "Be1": {"Vzz_1e21_V_per_m2": 0.21, "asymmetry": 0.0, "isotope": "9Be", "quadrupole_coupling_size_MHz": 0.273, "highest_NQR_line_MHz": 0.136}, "Be2": {"Vzz_1e21_V_per_m2": -0.18, "asymmetry": 0.0, "isotope": "9Be", "quadrupole_coupling_size_MHz": 0.234, "highest_NQR_line_MHz": 0.117}, "Be3": {"Vzz_1e21_V_per_m2": 0.1, "asymmetry": 0.46, "isotope": "9Be", "quadrupole_coupling_size_MHz": 0.123, "highest_NQR_line_MHz": 0.063}}}, "ground_state": {"method": "r²SCAN", "program": "dft", "energy_above_hull_meV_per_atom": 0, "magnetic_order": "ferromagnetic"}, "notes_on_the_results": {"notes": ["At Be1, Be2 and Be3, a coarser mesh of k-points may change the gradient by up to a quarter, or by 0.04 × 10²¹ V/m² where it is small."]}, "run_times": {"this_property": ["r²SCAN single point with electric field gradients, 2 runs (12 atoms, spin-polarised): 10 s (864 k-points) and 21 s (1,568 k-points) on 16 vCPUs (AMD EPYC)."]}}